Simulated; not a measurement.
{"series": "surface segregation, as the crystal changes (dopant: Ge; its sublattice: cation sites; face: (10-10); cover: none)", "what_changes": "the crystal", "about": "These values are gathered from the members' own records, and the series may have further members that aren't given here. A pair of members is compared in the methods that have both. The methods disagree on it if two put it in opposite orders, each by more than any stated margin, and it's otherwise too close to tell if one is within that margin. Signs are counted likewise. A percentage is null where the mean size is within the margin. Agreement between methods doesn't show that they're right.", "quantities": [{"quantity": "the segregation energy from a deep layer to the lowest site in the outermost layer of the atoms that it replaces, with any cover left in place, in eV", "methods_and_checks": ["Plane-wave PAW DFT on slabs in the DFT code, with no zero-point terms. The structures were relaxed with r²SCAN+rVV10, and any other method is a single point on those. This sort of step missed our check against measurements. Against 6 measured segregation enthalpies on Si(001) and Ge(001), r²SCAN+rVV10 was off by 0.29 eV on average (53% of their mean size), and too low in 4. On the same structures the error was 0.30 eV (53%) in HSE06-D3(BJ), 0.26 eV (47%) in rev-vdW-DF2, 0.28 eV (51%) in RPBE. Of 9 differences over 0.3 eV between those cases, r²SCAN+rVV10 had the right sign in 8, and was off by 0.39 eV (72%) on average. The references are all one laboratory's, from growth that may not have reached equilibrium, and no compound was checked. RPBE has no dispersion term, so can put a state that dispersion binds, as it does a large adsorbed molecule, far too high. The methods' agreement is therefore also counted without it. "], "members": [{"member": "AlN", "note": "Its own record lists a doubt. Its deep reference's carrier lies at the surface, so the value depends on that depth.", "r²SCAN+rVV10": -1.88, "HSE06-D3(BJ)": -1.94, "rev-vdW-DF2": -1.84, "RPBE": -1.88}, {"member": "GaN", "note": "Its own record lists a doubt. Its deep reference's carrier is trapped far from the dopant, so the value depends on that depth.", "r²SCAN+rVV10": -1.09, "HSE06-D3(BJ)": -1.11, "rev-vdW-DF2": -0.99, "RPBE": -0.97}, {"member": "InN", "note": "The program warned of one of its states in HSE06-D3(BJ).", "r²SCAN+rVV10": -0.06, "HSE06-D3(BJ)": -0.01, "rev-vdW-DF2": -0.03, "RPBE": -0.09}], "agreement": {"margin": 0.03, "all methods but RPBE": {"on_each_member's_sign": {"agree": 2, "disagree": 0, "too_close_to_tell": 1}, "on_each_pair's_order": {"agree": 3, "disagree": 0}}, "all methods": {"on_each_member's_sign": {"agree": 2, "disagree": 0, "too_close_to_tell": 1}, "on_each_pair's_order": {"agree": 3, "disagree": 0}}, "HSE06-D3(BJ) against r²SCAN+rVV10": {"on_each_member's_sign": {"agree": 2, "disagree": 0, "too_close_to_tell": 1}, "on_each_pair's_order": {"agree": 3, "disagree": 0}, "mean_difference": -0.01, "mean_absolute_difference_as_percent_of_the_mean_size": 4.3, "mean_absolute_difference_in_changes_between_members_as_percent_of_their_mean_size": 6.0}, "rev-vdW-DF2 against r²SCAN+rVV10": {"on_each_member's_sign": {"agree": 2, "disagree": 0, "too_close_to_tell": 1}, "on_each_pair's_order": {"agree": 3, "disagree": 0}, "mean_difference": 0.0567, "mean_absolute_difference_as_percent_of_the_mean_size": 5.6, "mean_absolute_difference_in_changes_between_members_as_percent_of_their_mean_size": 3.8}, "RPBE against r²SCAN+rVV10": {"on_each_member's_sign": {"agree": 3, "disagree": 0}, "on_each_pair's_order": {"agree": 3, "disagree": 0}, "mean_difference": 0.03, "mean_absolute_difference_as_percent_of_the_mean_size": 5.0, "mean_absolute_difference_in_changes_between_members_as_percent_of_their_mean_size": 8.2}}}, {"quantity": "the segregation energy from a deep layer to the lowest site in the second outermost layer of the atoms that it replaces, with any cover left in place, in eV", "methods_and_checks": ["Plane-wave PAW DFT on slabs in the DFT code, with no zero-point terms. The structures were relaxed with r²SCAN+rVV10, and any other method is a single point on those. This sort of step missed our check against measurements. Against 6 measured segregation enthalpies on Si(001) and Ge(001), r²SCAN+rVV10 was off by 0.29 eV on average (53% of their mean size), and too low in 4. On the same structures the error was 0.30 eV (53%) in HSE06-D3(BJ), 0.26 eV (47%) in rev-vdW-DF2, 0.28 eV (51%) in RPBE. Of 9 differences over 0.3 eV between those cases, r²SCAN+rVV10 had the right sign in 8, and was off by 0.39 eV (72%) on average. The references are all one laboratory's, from growth that may not have reached equilibrium, and no compound was checked. RPBE has no dispersion term, so can put a state that dispersion binds, as it does a large adsorbed molecule, far too high. The methods' agreement is therefore also counted without it. "], "members": [{"member": "AlN", "note": "Its own record lists a doubt. Its deep reference's carrier lies at the surface, so the value depends on that depth.", "r²SCAN+rVV10": -1.0, "HSE06-D3(BJ)": -1.04, "rev-vdW-DF2": -0.94, "RPBE": -0.98}, {"member": "GaN", "note": "Its own record lists a doubt. Its deep reference's carrier is trapped far from the dopant, so the value depends on that depth.", "r²SCAN+rVV10": -0.97, "HSE06-D3(BJ)": -1.03, "rev-vdW-DF2": -0.86, "RPBE": -0.87}, {"member": "InN", "note": "The program warned of one of its states in HSE06-D3(BJ).", "r²SCAN+rVV10": -0.72, "HSE06-D3(BJ)": -0.75, "rev-vdW-DF2": -0.66, "RPBE": -0.65}], "agreement": {"margin": 0.03, "all methods but RPBE": {"on_each_member's_sign": {"agree": 3, "disagree": 0}, "on_each_pair's_order": {"agree": 2, "disagree": 0, "too_close_to_tell": 1}}, "all methods": {"on_each_member's_sign": {"agree": 3, "disagree": 0}, "on_each_pair's_order": {"agree": 2, "disagree": 0, "too_close_to_tell": 1}}, "HSE06-D3(BJ) against r²SCAN+rVV10": {"on_each_member's_sign": {"agree": 3, "disagree": 0}, "on_each_pair's_order": {"agree": 2, "disagree": 0, "too_close_to_tell": 1}, "mean_difference": -0.0433, "mean_absolute_difference_as_percent_of_the_mean_size": 4.8, "mean_absolute_difference_in_changes_between_members_as_percent_of_their_mean_size": 10.7}, "rev-vdW-DF2 against r²SCAN+rVV10": {"on_each_member's_sign": {"agree": 3, "disagree": 0}, "on_each_pair's_order": {"agree": 2, "disagree": 0, "too_close_to_tell": 1}, "mean_difference": 0.0767, "mean_absolute_difference_as_percent_of_the_mean_size": 8.6, "mean_absolute_difference_in_changes_between_members_as_percent_of_their_mean_size": 17.9}, "RPBE against r²SCAN+rVV10": {"on_each_member's_sign": {"agree": 3, "disagree": 0}, "on_each_pair's_order": {"agree": 2, "disagree": 0, "too_close_to_tell": 1}, "mean_difference": 0.0633, "mean_absolute_difference_as_percent_of_the_mean_size": 7.1, "mean_absolute_difference_in_changes_between_members_as_percent_of_their_mean_size": 28.6}}}]}